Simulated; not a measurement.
{"formula": "C16H10BrNO4", "space_group": "P-1", "property": "Bader charges", "method": {"name": "r²SCAN+rVV10, with Bader's analysis of the density", "program": "our DFT code", "known_error": "In our tests on over 100 crystals, our DFT code's and VASP's mean charges of an element differed by 0.01 e in the median, and by about 0.3 e at most, in perchlorates, where our DFT code's match a calculation with all the electrons."}, "notes": ["Sites are numbered by element in the order of the structure's list, and are given only where an element's atoms differ by 0.05 e or more.", "A Bader charge is not an oxidation state: in a salt it's usually smaller, and in an alloy it also counts how the atoms share the space.", "Our own script averages the atoms' charges, and gives any maximum of the density on a bond between two like atoms of a non-metal or metalloid to those atoms.", "The remaining notes are on the crystal's structure and ground state.", "In a crystal of molecules, the gap in r²SCAN+rVV10 was typically 35 to 45% narrower than by G₀W₀ in our tests."], "structure": {"cell": {"a": 3.767, "b": 12.154, "c": 15.571, "alpha": 110.24, "beta": 94.63, "gamma": 91.64}, "sites": [["C", "2i", -0.0246, 0.4024, 0.2081], ["C", "2i", 0.0393, 0.7177, 0.8032], ["C", "2i", 0.1051, 0.1122, 0.7125], ["C", "2i", 0.0671, 0.1978, 0.1194], ["C", "2i", 0.1363, 0.5165, 0.711], ["C", "2i", 0.1062, 0.4324, 0.1361], ["C", "2i", 0.2357, 0.451, 0.6399], ["C", "2i", 0.1878, 0.2317, 0.0496], ["C", "2i", 0.2099, 0.3485, 0.0574], ["C", "2i", 0.3138, 0.3626, 0.4744], ["C", "2i", 0.3451, 0.9265, 0.662], ["C", "2i", 0.3447, 0.3596, 0.564], ["C", "2i", 0.4161, 0.8326, 0.4929], ["C", "2i", 0.4158, 0.2689, 0.4026], ["C", "2i", 0.4498, 0.8293, 0.5821], ["C", "2i", 0.4821, 0.2607, 0.5792], ["H", "2i", 0.0289, 0.8325, 0.3199], ["H", "2i", 0.0723, 0.9187, 0.2476], ["H", "2i", 0.0526, 0.1064, 0.1135], ["H", "2i", 0.1416, 0.7452, 0.7504], ["H", "2i", 0.2073, 0.4377, 0.4613], ["H", "2i", 0.336, 0.161, 0.758], ["H", "2i", 0.3087, 0.9081, 0.4805], ["H", "2i", 0.307, 0.3759, 0.0041], ["H", "2i", 0.3921, 0.2705, 0.3334], ["H", "2i", 0.4911, 0.7396, 0.3512], ["O", "2i", 0.0236, 0.6302, 0.2051], ["O", "2i", 0.2159, 0.0147, 0.6383], ["O", "2i", 0.3038, 0.5757, 0.0827], ["O", "2i", 0.3731, 0.9274, 0.7406], ["N", "2i", 0.1466, 0.5546, 0.1418], ["Br", "2i", 0.3201, 0.1177, 0.9418]], "relaxed_in": "r²SCAN+rVV10", "starting_structure": "a measured one from the Crystallography Open Database"}, "values": {"mean_charges_e": {"C": 0.13, "H": 0.09, "O": -0.84, "N": 0.37, "Br": -0.03}, "charges_of_unlike_sites_e": {"C1": 0.11, "C2": -0.01, "C3": 0.42, "C4": 0.03, "C5": -0.17, "C6": 0.25, "C7": -0.14, "C8": -0.08, "C9": 0.06, "C10": -0.01, "C11": 1.62, "C12": 0.09, "C13": -0.01, "C14": -0.02, "C15": -0.02, "C16": -0.01, "H1": 0.06, "H2": 0.07, "H3": 0.12, "H4": 0.1, "H5": 0.07, "H6": 0.07, "H7": 0.09, "H8": 0.16, "H9": 0.08, "H10": 0.08, "O1": -0.49, "O2": -1.16, "O3": -0.49, "O4": -1.23}, "mean_basin_volumes_Å3": {"C": 10.1, "H": 6.0, "O": 16.4, "N": 7.3, "Br": 35.1}}, "ground_state": {"method": "r²SCAN+rVV10", "program": "our DFT code", "energy_above_hull_meV_per_atom": 417, "magnetic_order": "none"}, "notes_on_the_results": {"notes": ["The remaining notes are on the crystal's structure and ground state.", "Its volume ends 7% smaller than in the measured structure from which it began. The calculation leaves out thermal and zero-point expansion."]}, "run_times": {"this_property": ["Our DFT code, r²SCAN+rVV10 single point with Bader charges (64 atoms, 72 k-points): 34 s on 16 vCPUs (AMD EPYC)."]}}